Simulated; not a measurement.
{"formula": "C24H36N2O6", "space_group": "P-1", "property": "refractive index and optical absorption", "method": {"name": "r²SCAN+rVV10 by independent particles, moved to HSE06's gap, without excitons, local fields, phonons or spin–orbit coupling", "program": "dft", "known_error": "In our tests on three crystals of molecules or rare-gas atoms the refractive index was 6 to 9% too high, partly because their relaxed cells are denser than the measured ones."}, "notes": ["Local fields, which are strong in a molecule or a molecular ion, would lower the index most along its bonds, and can halve the birefringence, though they hardly changed a carbonate's.", "The onsets rest on HSE06's gap, which is too narrow in such crystals, and leave out excitons, which lower a real edge and so take back much of that error, or reverse it. In our two tests, that gap lay 0.3 and 0.4 eV above the measured edge of absorption.", "Coordinates of k are in the reciprocal axes of the conventional cell.", "The remaining notes are on the crystal's structure and ground state.", "In a crystal of molecules, the gap in r²SCAN+rVV10 was typically 35 to 45% narrower than by G₀W₀ in our tests."], "values": {"refractive_index_at_long_wavelengths": 1.76, "electronic_permittivity": 3.11, "refractive_index_at_589_nm": 1.82, "refractive_index_at_589_nm_by_polarisation": {"at 47° from b": 1.56, "at 43° from a": 1.81, "at 18° from c": 2.07}, "birefringence_at_long_wavelengths": 0.41, "birefringence_at_589_nm": 0.508, "abbe_number": 15, "onset_of_direct_absorption_at_1_per_μm_eV": 3.8, "onset_above_band_gap_eV": 0.04, "onset_of_direct_absorption_at_10_per_μm_eV": 3.91, "direct_absorption_at_589_nm_per_μm": 0, "efficiency_of_an_ideal_solar_cell_0.5_μm_thick_by_direct_absorption_percent": 0.3}, "structure": {"cell": {"a": 7.156, "b": 7.995, "c": 9.695, "alpha": 97.84, "beta": 89.23, "gamma": 93.28}, "sites": [["C", "2i", 0.0058, 0.0355, 0.4311], ["C", "2i", 0.1483, 0.0392, 0.6697], ["C", "2i", 0.1335, 0.9616, 0.8037], ["C", "2i", 0.2537, 0.5296, 0.6523], ["C", "2i", 0.3071, 0.5256, 0.789], ["C", "2i", 0.2885, 0.6383, 0.4265], ["C", "2i", 0.2779, 0.7502, 0.1995], ["C", "2i", 0.3513, 0.6343, 0.568], ["C", "2i", 0.3535, 0.7463, 0.3405], ["C", "2i", 0.4617, 0.6248, 0.8435], ["C", "2i", 0.437, 0.2731, 0.2399], ["C", "2i", 0.508, 0.7322, 0.6245], ["H", "2i", -0.0103, 0.324, 0.9758], ["H", "2i", -0.0037, 0.9808, 0.8519], ["H", "2i", 0.0019, 0.8266, 0.5497], ["H", "2i", 0.1397, 0.1767, 0.6916], ["H", "2i", 0.1423, 0.0108, 0.3821], ["H", "2i", 0.1257, 0.417, 0.0906], ["H", "2i", 0.1334, 0.4514, 0.61], ["H", "2i", 0.1499, 0.8259, 0.7845], ["H", "2i", 0.1774, 0.5459, 0.388], ["H", "2i", 0.2273, 0.4462, 0.8533], ["H", "2i", 0.2311, 0.1525, 0.9575], ["H", "2i", 0.2847, 0.0139, 0.621], ["H", "2i", 0.2885, 0.9587, 0.9856], ["H", "2i", 0.314, 0.198, 0.1997], ["H", "2i", 0.408, 0.0565, 0.8666], ["H", "2i", 0.4101, 0.1891, 0.4394], ["H", "2i", 0.4631, 0.8424, 0.3727], ["H", "2i", 0.5036, 0.6223, 0.9501], ["O", "2i", 0.0926, 0.3061, 0.0387], ["O", "2i", 0.1506, 0.6424, 0.1532], ["O", "2i", 0.3452, 0.8683, 0.1348], ["N", "2i", 0.2756, 0.0368, 0.9086]], "relaxed_in": "r²SCAN+rVV10", "starting_structure": "a measured one from the Crystallography Open Database"}, "ground_state": {"method": "r²SCAN+rVV10", "program": "dft", "energy_above_hull_meV_per_atom": 111, "magnetic_order": "none"}, "notes_on_the_results": {"notes": ["Every transition is moved up by 0.72 eV, which makes the least direct gap 3.75 eV, as in HSE06. That is also its band gap.", "The transition across r²SCAN+rVV10's least direct gap, at the zone-boundary point k = (0.5, −0.5, 0.5), is forbidden or nearly so: its Kane energy 2|p|²/m is under 0.01 eV. The first transition at that point whose mean Kane energy is 1 eV or more lies 0.26 eV higher.", "Some polarisation reaches 1 per μm at 3.77 eV, and at 4.50 eV all of them do, a spread of 0.72 eV. The first polarisation lies at 6° from c and the last at 39° from b, 66° apart.", "Up to 11 eV, the mean ε₂, smoothed by 0.1 eV, has 6 peaks, of which the lowest in energy and the most prominent are 5.5 at 4.2 eV, 1.8 at 5.3 eV, 1.8 at 5.8 eV and 1.7 at 7.0 eV.", "The remaining notes are on the crystal's structure and ground state.", "Its volume ends 8% smaller than in the measured structure from which it began. The calculation leaves out thermal and zero-point expansion."]}, "run_times": {"this_property": ["HSE06 single point with band energies (68 atoms, 12 k-points, bands at 6 k-points): 24 s on 16 vCPUs (Intel Xeon).", "r²SCAN+rVV10 single point with independent-particle optics (68 atoms, 32 k-points, 16-point k-mesh for the optics, 235 bands, k·p interpolation between the k-points): 39 s on 16 vCPUs (AMD EPYC).", "r²SCAN+rVV10 single point with independent-particle optics (68 atoms, 32 k-points, 1 k-point for the optics, 90 empty bands): 43 s on 16 vCPUs (Intel Xeon).", "Together these used 28 vCPU-minutes."]}}